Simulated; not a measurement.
{"formula": "Nb6PtC4", "space_group": "Cmcm", "property": "electric field gradients and quadrupole couplings", "method": {"name": "r²SCAN", "program": "dft", "known_error": "These runs use's own PAW data, which differ from the ground state's."}, "notes": ["The gradients are for atoms at rest. Vzz is the tensor's principal value of largest size. A coupling is the size of eQVzz/h, for the isotope's tabulated quadrupole moment Q (Stone, IAEA, INDC(NDS)-0833, 2021). A site's number counts its element's sites in the structure's order.", "Spin–orbit coupling is left out, which can move the gradients at and beside Pt. In our tests it moved some heavy elements' by next to nothing, and Bi's in Bi₂Se₃ by over half.", "We haven't compared a gradient at Pt with measurement, so the known error doesn't cover it."], "values": {"sites": {"Nb1": {"Vzz_1e21_V_per_m2": -7.59, "asymmetry": 0.14, "isotope": "93Nb", "quadrupole_coupling_size_MHz": 58.7, "highest_NQR_line_MHz": 9.77}, "Nb2": {"Vzz_1e21_V_per_m2": -5.36, "asymmetry": 0.46, "isotope": "93Nb", "quadrupole_coupling_size_MHz": 41.5, "highest_NQR_line_MHz": 6.8}, "Nb3": {"Vzz_1e21_V_per_m2": -2.52, "asymmetry": 0.63, "isotope": "93Nb", "quadrupole_coupling_size_MHz": 19.5, "highest_NQR_line_MHz": 3.14}, "Nb4": {"Vzz_1e21_V_per_m2": -2.36, "asymmetry": 0.22, "isotope": "93Nb", "quadrupole_coupling_size_MHz": 18.3, "highest_NQR_line_MHz": 3.04}, "Pt": {"Vzz_1e21_V_per_m2": 20.6, "asymmetry": 0.21, "Vzz_axis": "along a"}, "C1": {"Vzz_1e21_V_per_m2": 0.14, "asymmetry": 0.4}, "C2": {"Vzz_1e21_V_per_m2": -1.13, "asymmetry": 0.14}}}, "structure": {"cell": {"a": 3.205, "b": 10.78, "c": 16.77}, "sites": [["Nb", "4a", 0, 0, 0], ["Nb", "4c", 0, 0.1395, 0.25], ["Nb", "8f", 0, 0.2809, 0.5776], ["Nb", "8f", 0, 0.4615, 0.148], ["Pt", "4c", 0, 0.8347, 0.25], ["C", "8f", 0, 0.0907, 0.1227], ["C", "8f", 0, 0.3612, 0.0397]], "relaxed_in": "r²SCAN", "starting_structure": "a calculated one from the Alexandria database"}, "ground_state": {"method": "r²SCAN", "program": "dft", "energy_above_hull_meV_per_atom": 30, "magnetic_order": "none"}, "notes_on_the_results": {"notes": ["By Löwdin's projections in the DFT code, Pt's d orbitals hold 8.83 electrons, and dxy + dx²−y² − (dxz + dyz)/2 − dz² is 0.00, with z along the axis of Vzz. These counts move charge from anions to cations, so they compare only between sites with like neighbours, and to about 0.03 electron. A positive imbalance makes Vzz more positive, but uneven p orbitals, which aren't counted, often outweigh it.", "The gradient at Pt is what is left of large parts that cancel.", "At Nb1, Nb2, Nb3, Nb4, C1 and C2, a coarser mesh of k-points may change the gradient by up to a quarter, or by 0.04 × 10²¹ V/m² where it is small."]}, "run_times": {"this_property": ["r²SCAN single point with electric field gradients (22 atoms, 640 k-points): 3.5 min on 4 vCPUs (Intel Xeon).", "r²SCAN single point with electric field gradients on a coarser k-mesh as a check (22 atoms, 300 k-points): 69 s on 4 vCPUs (Intel Xeon).", "r²SCAN single point (22 atoms, 300 k-points): 25 s on 16 vCPUs (Intel Xeon).", "Together these used 25 vCPU-minutes."]}}